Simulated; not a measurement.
{"formula": "LaYNi2Si4", "space_group": "Amm2", "property": "electric field gradients and quadrupole couplings", "method": {"name": "r²SCAN", "program": "our DFT code", "known_error": "In our tests on 74 crystals, 83 quadrupole couplings of various elements lay typically 10% from the measured ones, and within 25% four times in five, though small ones can be far off."}, "notes": ["The gradients are for atoms at rest. Vzz is the tensor's principal value of largest size. A coupling is the size of eQVzz/h, for the isotope's tabulated quadrupole moment Q (Stone, IAEA, INDC(NDS)-0833, 2021). A site's number counts its element's sites in the structure's order."], "caution": "Some of these results are doubtful; see the notes after them.", "structure": {"cell": {"a": 4.027, "b": 4.108, "c": 16.505}, "sites": [["La", "2a", 0, 0, 0], ["Y", "2b", 0.5, 0, 0.2147], ["Ni", "2a", 0, 0, 0.7858], ["Ni", "2b", 0.5, 0, 0.4249], ["Si", "2a", 0, 0, 0.354], ["Si", "2a", 0, 0, 0.6496], ["Si", "2b", 0.5, 0, 0.5688], ["Si", "2b", 0.5, 0, 0.8542]], "relaxed_in": "r²SCAN", "starting_structure": "a calculated one from the Open Quantum Materials Database"}, "values": {"sites": {"La": {"Vzz_1e21_V_per_m2": 5.7, "asymmetry": 0.59, "Vzz_axis": "along c", "isotope": "139La", "quadrupole_coupling_size_MHz": 28.4, "highest_NQR_line_MHz": 5.85}, "Y": {"Vzz_1e21_V_per_m2": 2.21, "asymmetry": 0.6}, "Ni1": {"Vzz_1e21_V_per_m2": 1.29, "asymmetry": 0.38, "isotope": "61Ni", "quadrupole_coupling_size_MHz": 5.04, "highest_NQR_line_MHz": 2.58}, "Ni2": {"Vzz_1e21_V_per_m2": 0.82, "asymmetry": 0.66, "isotope": "61Ni", "quadrupole_coupling_size_MHz": 3.22, "highest_NQR_line_MHz": 1.72}, "Si1": {"Vzz_1e21_V_per_m2": -3.91, "asymmetry": 0.17}, "Si2": {"Vzz_1e21_V_per_m2": 2.76, "asymmetry": 0.55}, "Si3": {"Vzz_1e21_V_per_m2": 2.11, "asymmetry": 0.31}, "Si4": {"Vzz_1e21_V_per_m2": -3.87, "asymmetry": 0.44}}}, "ground_state": {"method": "r²SCAN", "program": "our DFT code", "energy_above_hull_meV_per_atom": 8, "magnetic_order": "none"}, "notes_on_the_results": {"notes": ["The gradient at Ni1 and Ni2 is less sure than the known error says. In our repeats of gradients over 0.3 × 10²¹ V/m² that passed our other checks, our DFT code's and VASP's sizes differed by over a quarter at 17 of 48 sites of Ni and 12 of 44 of Ir, against 4% of all others.", "At Y, Ni1, Ni2, Si1, Si2, Si3 and Si4, a coarser mesh of k-points may change the gradient by up to a quarter, or by 0.04 × 10²¹ V/m² where it is small."]}, "run_times": {"this_property": ["Our DFT code, r²SCAN single point with electric field gradients, 2 runs (8 atoms): 21 s (1,440 k-points) and 40 s (2,940 k-points) on 16 vCPUs (AMD EPYC)."]}}